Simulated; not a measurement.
{"formula": "Li2RuCdH6", "space_group": "Cm", "property": "Bader charges", "method": {"name": "r²SCAN, with Bader's analysis of the density", "program": "our DFT code", "known_error": "In our tests on over 100 crystals, our DFT code's and VASP's mean charges of an element differed by 0.01 e in the median, and by about 0.3 e at most, in perchlorates, where our DFT code's match a calculation with all the electrons."}, "notes": ["Sites are numbered by element in the order of the structure's list, and are given only where an element's atoms differ by 0.05 e or more.", "A Bader charge is not an oxidation state: in a salt it's usually smaller, and in an alloy it also counts how the atoms share the space.", "Our own script averages the atoms' charges, and gives any maximum of the density on a bond between two like atoms of a non-metal or metalloid to those atoms.", "The remaining notes are on the crystal's structure and ground state.", "The gap in r²SCAN is typically 20 to 30% too narrow, by our tests."], "values": {"mean_charges_e": {"Li": 0.89, "Ru": 0.04, "Cd": 0.72, "H": -0.42}, "charges_of_unlike_sites_e": {"H1": -0.46, "H2": -0.46, "H3": -0.39, "H4": -0.41}, "mean_basin_volumes_Å3": {"Li": 3.9, "Ru": 17.9, "Cd": 25.6, "H": 11.8}}, "structure": {"cell": {"a": 6.802, "b": 7.788, "c": 5.23, "beta": 104.77}, "sites": [["Li", "4b", 0, 0.2472, 0], ["Ru", "2a", 0.2514, 0, 0.9943], ["Cd", "2a", 0.2868, 0, 0.5062], ["H", "2a", 0.0101, 0, 0.0269], ["H", "2a", 0.5004, 0, 0.9885], ["H", "4b", 0.1738, 0.1586, 0.768], ["H", "4b", 0.3019, 0.1736, 0.1995]], "relaxed_in": "r²SCAN", "starting_structure": "a calculated one from the Alexandria database"}, "ground_state": {"method": "r²SCAN", "program": "our DFT code", "energy_above_hull_meV_per_atom": 15, "magnetic_order": "none"}, "notes_on_the_results": {"notes": ["The basins leave out 9% of the cell, where the density is under 0.001 electrons per bohr³.", "The remaining notes are on the crystal's structure and ground state.", "The crystal's relaxation began in space group P1 with 10 atoms in the primitive cell, and ended within 0.03 Å of the higher symmetry of space group Cm."]}, "run_times": {"this_property": ["Our DFT code, r²SCAN single point with Bader charges (10 atoms, 315 k-points): 9 s on 16 vCPUs (Intel Xeon)."]}}